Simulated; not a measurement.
{"formula": "CaMoB4", "space_group": "P6/mmm", "property": "Bader charges", "method": {"name": "r²SCAN, with Bader's analysis of the density", "program": "our DFT code", "known_error": "In our tests on over 100 crystals, our DFT code's and VASP's mean charges of an element differed by 0.01 e in the median, and by about 0.3 e at most, in perchlorates, where our DFT code's match a calculation with all the electrons."}, "notes": ["A Bader charge is not an oxidation state: in a salt it's usually smaller, and in an alloy it also counts how the atoms share the space.", "Our own script averages the atoms' charges, and gives any maximum of the density on a bond between two like atoms of a non-metal or metalloid to those atoms.", "Electrons between the atoms, as in an electride, count as an atom's unless the density has a maximum there."], "structure": {"cell": {"a": 3.063, "c": 7.4}, "sites": [["Ca", "1a", 0, 0, 0], ["Mo", "1b", 0, 0, 0.5], ["B", "4h", "1/3", "2/3", 0.278]], "relaxed_in": "r²SCAN", "starting_structure": "a calculated one from the Open Quantum Materials Database"}, "values": {"mean_charges_e": {"Ca": 1.19, "Mo": 1.14, "B": -0.58}, "mean_basin_volumes_Å3": {"Ca": 11.7, "Mo": 11.8, "B": 9.2}}, "ground_state": {"method": "r²SCAN", "program": "our DFT code", "energy_above_hull_meV_per_atom": 75, "magnetic_order": "none"}, "run_times": {"this_property": ["Our DFT code, r²SCAN single point with Bader charges (6 atoms, 1,792 k-points): 10 s on 4 vCPUs (AMD EPYC)."]}}